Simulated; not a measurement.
{"title": "NH₂* → NH* + H*, at two bonded surface atoms (In–NH₂ and N–H) on InN(11-20)", "sort": "decomposition of an adsorbed fragment", "process": "epitaxy on InN from the vapour, or its doping, pretreatment or contamination", "equation": "NH₂* → NH* + H*", "surface": "InN(11-20): the unreconstructed a-plane. It is clean but for the reacting site. The site is two bonded surface atoms (In and N), of which the first bears NH₂ and the second H. In the equation, * marks a group on the surface.", "series": [{"series": "decomposition of an adsorbed fragment, as the crystal changes (reaction: NH₂* → NH* + H*; face: (11-20); cover of the other sites: none; site: two bonded surface atoms; other atom's group: H)", "what_changes": "the crystal", "here": "InN, at two bonded surface atoms (In–NH₂ and N–H)"}, {"series": "decomposition of an adsorbed fragment, as the face changes (reaction: NH₂* → NH* + H*; crystal: InN; cover of the other sites: none; other atom's group: H; at two bonded surface atoms (In–NH₂ and N–H))", "what_changes": "the face", "here": "(11-20)"}, {"series": "decomposition of an adsorbed fragment, as the reaction changes (crystal: InN; face: (11-20); cover of the other sites: none; site: two bonded surface atoms; other atom's group: H)", "what_changes": "the reaction", "here": "NH₂* → NH* + H*, at two bonded surface atoms (In–NH₂ and N–H)"}], "method": {"slab": "The slab has 5 atomic layers, and was built at the bulk's r²SCAN+rVV10 lattice constants. Its lowest layer is held, as is the underside's ending of H. The top's reconstruction and cover were chosen, and weren't tested against others. For this record DFT relaxed all but the 32 held atoms of the slab's 100 (In₄₀N₄₁H₁₉), in a periodic cell of 12.25 by 11.41 Å at 90° (1.40 nm²) that is 25 Å high.", "dft": "Plane-wave PAW DFT in our DFT code, with a cutoff of 510 eV (around which the plane waves fade out), a 2×2 mesh of k-points shifted from Γ by 0.5 and 0.5 of a step, Gaussian smearing of 0.02 eV and a dipole correction. Structures were converged on r²SCAN+rVV10's own forces, to 0.03 eV/Å unless a doubt says otherwise, by our optimiser, in which a learned potential only chooses the next point. Each energy is then a single point with a search for lower electronic states, magnetic ones included. The values in HSE06-D3(BJ), rev-vdW-DF2 and RPBE are such single points on r²SCAN+rVV10's structures, and not those methods' own minima or saddles. RPBE has no dispersion term, so can put a state that dispersion binds, as it does a large adsorbed molecule, far too high.", "search": "Paths were searched with the potential PET-MAD (PET-MAD-S 1.6, learned from r²SCAN without spin), with D3(BJ) added. From 21 choices of reacting atoms it relaxed 97 poses with the bonds half made, tried to climb from 16 of them to saddles, and drove the bonds from 10 other starts, and found 17 paths, repeats included. The choices were of these sorts: the group's H moves to a surface N atom that is bonded to its site, and its N atom bonds to a surface N atom that is bonded to its site; the group's H moves to a surface N atom that is bonded to its site, and its N atom bonds to a surface N atom that is three or more bonds from its site; the group's H moves to a surface N atom that is bonded to its site, and its N atom bonds to a surface In atom that is two bonds from its site; the group's H moves to a surface N atom that is three or more bonds from its site, and its N atom bonds to a surface N atom that is bonded to its site; the group's H moves to a surface N atom that is three or more bonds from its site, and its N atom bonds to a surface N atom that is three or more bonds from its site; the group's H moves to a surface N atom that is three or more bonds from its site, and its N atom bonds to a surface In atom that is two bonds from its site; the group's H moves to a surface In atom that is two bonds from its site, and its N atom bonds to a surface N atom that is bonded to its site; the group's H moves to a surface In atom that is two bonds from its site, and its N atom bonds to a surface N atom that is three or more bonds from its site. 3 of the lowest paths were then tried in DFT. The record gives one that runs downhill from the gas if there is one, and otherwise the lowest, preferring those without side reactions. Each saddle has a negative curvature in DFT, and was followed down on both sides. A lower path, or another reaction altogether, may exist.", "zero_point_terms": "They are harmonic, from the vibrations of 11 atoms at and around the reacting bonds, with all the others held. Each is for r²SCAN+rVV10's own states, and needn't suit a method whose value is between others.", "warnings": "The optimiser's points go through the program's interface for dynamics, which can warn of a trajectory's energy whenever the search jumps to an unrelated structure. A real change of electronic state at a given structure shows against its single point, and is then listed as a doubt."}, "known_errors": ["This sort of step missed our check against measurements. Against a barrier that we estimated from the measured lifetime of SiH₃ on Si(001) and an assumed prefactor, with zero-point terms added and the lowest of our mechanisms, r²SCAN+rVV10 was 0.34 eV too low (36% of its size). On the same structures the error was 0.34 eV (37%) in HSE06-D3(BJ), 0.53 eV (56%) in rev-vdW-DF2, 0.40 eV (43%) in RPBE.", "In 94 random steps of this kind, a second search with two to four times the tries found a path more than 0.1 eV lower, or one with no barrier, in 6, where barriers averaged 1.0 eV. Six slower ones hadn't ended, and neither search can find a mechanism that wasn't among its routes.", "On our structures, mostly of non-metals, VASP's single points repeated 133 of r²SCAN+rVV10's barriers to 0.008 eV on average (1% of their mean size), and 159 reaction energies to 0.012 eV (1%). A finer k-mesh moved such values by under 0.01 eV on average (under 1%), and by 0.17 eV at most.", "Energies are electronic ones, extrapolated to no smearing, with no zero-point, thermal or entropy terms and no spin–orbit coupling. They hold for this slab and coverage, and the slab's size wasn't varied for this case."], "doubts": ["Some of these results are doubtful; see the notes after them."], "reacting_bonds": {"site_and_mechanism": "the group's H moves to a surface N atom that is three or more bonds from its site, and its N atom bonds to a surface In atom that is two bonds from its site", "bonds_to_form": ["H99–N4", "N98–In5"], "bonds_to_break": ["N98–H99"]}, "outcome": "One saddle was found on the path.", "values": [{"quantity": "barrier", "definition": "The energy of the saddle less that of the surface before the step.", "eV": {"r²SCAN+rVV10": 1.01, "HSE06-D3(BJ)": 1.11, "rev-vdW-DF2": 0.96, "RPBE": 1.12}, "agreement": "The slab's 3 methods with dispersion span 0.15 eV, or 15% of r²SCAN+rVV10's value.", "zero_point_term_to_add_eV": {"r²SCAN+rVV10": -0.13}}, {"quantity": "reverse barrier", "definition": "The energy of the saddle less that of the path's end.", "eV": {"r²SCAN+rVV10": 0.24, "HSE06-D3(BJ)": 0.24, "rev-vdW-DF2": 0.23, "RPBE": 0.26}, "agreement": "The slab's 3 methods with dispersion span 0.01 eV, or 4% of r²SCAN+rVV10's value.", "zero_point_term_to_add_eV": {"r²SCAN+rVV10": -0.11}}, {"quantity": "reaction energy", "definition": "The energy of the path's end less that of the surface before the step. It's negative where the step releases energy. The product is the minimum in which this path ends, and may not be the lowest.", "eV": {"r²SCAN+rVV10": 0.77, "HSE06-D3(BJ)": 0.86, "rev-vdW-DF2": 0.74, "RPBE": 0.87}, "agreement": "The slab's 3 methods with dispersion agree on the sign, and span 0.12 eV, or 16% of r²SCAN+rVV10's value. RPBE, without dispersion, has the same sign as r²SCAN+rVV10.", "zero_point_term_to_add_eV": {"r²SCAN+rVV10": -0.02}}, {"quantity": "reaction energy to the lowest product found", "definition": "The same equation's energy, to the lowest product of a separate search over sites and conformers, which a learned potential proposed and DFT relaxed. No path to that product was calculated. This case's series take this value. Its route or site, before it relaxed: the group's H moves to a surface N atom that is three or more bonds from its site, and its N atom bonds to a surface N atom that is three or more bonds from its site. In it N4 is bonded to N98, In22, In2 and In5; N8 is bonded to H99, In9, In6 and In26; N98 is bonded to H100, N4 and In10; H99 is bonded to N8. It has unpaired, opposed spins, unlike the path's end.", "eV": {"r²SCAN+rVV10": 0.65, "HSE06-D3(BJ)": 0.88, "rev-vdW-DF2": 0.22, "RPBE": 0.47}, "agreement": "The slab's 3 methods with dispersion agree on the sign, and span 0.66 eV, or 102% of r²SCAN+rVV10's value. RPBE, without dispersion, has the same sign as r²SCAN+rVV10."}], "rate_constants": {"about": "log₁₀ of rates in s⁻¹ over one saddle at one site, by harmonic transition-state theory. Each takes its method's energies, and r²SCAN+rVV10's quantum vibrations of the atoms that the zero-point terms cover, with those under 50 cm⁻¹ raised to that. The spread is that of the methods with dispersion. It isn't the whole error, since tunnelling, other paths, anharmonic motion and the other atoms' entropy are left out. None is given where a barrier is too low for the theory, or from a molecule that the method binds by under 3kT. They haven't been checked against measurements, and aren't rates of growth or etching.", "tables": [{"of": "From the surface before the step over the saddle.", "rates": [{"celsius": 400, "log10_per_second": {"r²SCAN+rVV10": 5.4, "HSE06-D3(BJ)": 4.7, "rev-vdW-DF2": 5.8, "RPBE": 4.6}, "spread_in_decades": 1.1}, {"celsius": 550, "log10_per_second": {"r²SCAN+rVV10": 6.7, "HSE06-D3(BJ)": 6.1, "rev-vdW-DF2": 6.9, "RPBE": 6.0}, "spread_in_decades": 0.8}, {"celsius": 700, "log10_per_second": {"r²SCAN+rVV10": 7.5, "HSE06-D3(BJ)": 7.0, "rev-vdW-DF2": 7.7, "RPBE": 6.9}, "spread_in_decades": 0.7}]}, {"of": "Backwards from the path's end over the saddle.", "rates": [{"celsius": 400, "log10_per_second": {"r²SCAN+rVV10": 11.9, "HSE06-D3(BJ)": 11.8, "rev-vdW-DF2": 12.0, "RPBE": 11.7}, "spread_in_decades": 0.2}, {"celsius": 550, "log10_per_second": {"r²SCAN+rVV10": 12.1, "HSE06-D3(BJ)": 12.1, "rev-vdW-DF2": 12.2, "RPBE": 12.0}, "spread_in_decades": 0.1}, {"celsius": 700, "log10_per_second": {"r²SCAN+rVV10": 12.3, "HSE06-D3(BJ)": 12.2, "rev-vdW-DF2": 12.3, "RPBE": 12.1}, "spread_in_decades": 0.1}]}]}, "states": {"about": "All of these are r²SCAN+rVV10's, unless a key names another method. An atom's number is its place in the cell, and a bonded neighbour is any atom within about 1.3 times the sum of the covalent radii, which at a saddle can be a mere contact. Energies count from the surface before the step, with any arriving gas far away. An imaginary wavenumber is from DFT's curvature along a direction that the optimiser's model gave, so its size is a lower limit. Stiff vibrations are the harmonic ones above 1300 cm⁻¹, of the atoms around the reacting bonds alone. A slab's gap and edges are those of the whole thin slab at its k-points, surface states and underside included, so they aren't the material's own. Those points omit Γ, so they can overstate even the slab's gap, and serve only to compare states. The dipole is the whole cell's, and is positive where its positive end is on top.", "in_order": [{"state": "the surface before the step", "is": "a minimum", "energy_eV": 0.0, "lengths_Å": {"H99–N4": 2.42, "N98–In5": 3.69, "N98–H99": 1.02}, "stiff_vibrations_per_cm": [1543, 3433, 3439, 3546], "bonded_neighbours_Å": {"N4": "In5 2.06, In2 2.07, In22 2.15", "In5": "N4 2.06, N7 2.11, N19 2.12", "N98": "H100 1.02, H99 1.02, In10 2.07", "H99": "N98 1.02"}, "bader_charges_e": {"N4": -1.42, "In5": 1.46, "N98": -1.24, "H99": 0.36}, "gap_eV": {"r²SCAN+rVV10": 1.23, "HSE06-D3(BJ)": 1.92}, "band_edges_from_the_vacuum_eV": {"r²SCAN+rVV10": {"highest_filled": -5.42, "lowest_empty": -4.2}, "HSE06-D3(BJ)": {"highest_filled": -5.86, "lowest_empty": -3.94}}, "dipole_e_Å": 0.28}, {"state": "the path's start", "is": "a minimum", "energy_eV": 0.0, "lengths_Å": {"H99–N4": 2.43, "N98–In5": 3.68, "N98–H99": 1.02}}, {"state": "the saddle", "is": "a saddle", "energy_eV": 1.01, "lengths_Å": {"H99–N4": 1.22, "N98–In5": 2.34, "N98–H99": 1.39}, "angles_deg": {"N98–H99–N4": 144, "H99–N98–In5": 69}, "imaginary_wavenumber_per_cm": 1235, "stiff_vibrations_per_cm": [1317, 1610, 3432, 3486], "bonded_neighbours_Å": {"N4": "H99 1.22, In2 2.06, In22 2.13, In5 2.16", "In5": "N7 2.14, N4 2.16, N19 2.20, N98 2.34", "N98": "H100 1.02, In10 2.12, In5 2.34", "H99": "N4 1.22"}, "bader_charges_e": {"N4": -1.49, "In5": 1.53, "N98": -1.34, "H99": 0.49}, "gap_eV": {"r²SCAN+rVV10": 1.2, "HSE06-D3(BJ)": 1.88}, "dipole_e_Å": 0.52}, {"state": "the path's end", "is": "a minimum", "energy_eV": 0.77, "lengths_Å": {"H99–N4": 1.03, "N98–In5": 2.22, "N98–H99": 2.03}, "stiff_vibrations_per_cm": [3258, 3422, 3436], "bonded_neighbours_Å": {"N4": "H99 1.03, In2 2.08, In22 2.14, In5 2.20", "In5": "N7 2.16, N4 2.20, N98 2.22, N19 2.24", "N98": "H100 1.02, In10 2.13, In5 2.22", "H99": "N4 1.03"}, "bader_charges_e": {"N4": -1.45, "In5": 1.53, "N98": -1.29, "H99": 0.42}, "gap_eV": {"r²SCAN+rVV10": 0.97, "HSE06-D3(BJ)": 1.65}, "dipole_e_Å": 0.43}]}, "structures": {"about": "Positions in Å of the reacting groups and the atoms that hold them, with the vacuum along +z. The slab is periodic in its plane, so two bonded atoms may be printed a cell apart. The minima and saddles are r²SCAN+rVV10's.", "the path's start": "In2 6.99 0.12 14.31; N4 7.21 2.16 14.53; In5 5.32 2.95 14.33; N7 5.13 5.05 14.45; In10 7.25 5.80 14.69; N19 4.10 2.21 12.76; In22 8.20 2.91 12.78; N98 7.74 4.77 16.41; H99 7.93 3.80 16.17; H100 8.57 5.13 16.86", "the saddle": "In2 7.00 0.03 14.32; N4 7.27 2.07 14.41; In5 5.38 3.10 14.54; N7 4.98 5.19 14.31; In10 7.14 5.73 14.70; N19 4.18 2.24 12.91; In22 8.24 2.89 12.70; N98 7.01 4.01 15.94; H99 7.48 2.86 15.32; H100 7.10 4.14 16.95", "the path's end": "In2 7.00 -0.08 14.30; N4 7.26 1.98 14.33; In5 5.42 3.14 14.64; N7 4.96 5.23 14.28; In10 7.10 5.74 14.73; N19 4.22 2.26 12.96; In22 8.26 2.90 12.68; N98 6.89 4.06 16.03; H99 7.66 2.38 15.19; H100 6.62 4.38 16.96"}, "notes_on_the_results": {"doubts": ["The program warned of the lowest product in HSE06-D3(BJ) (gap may close)."]}, "run_times": ["relaxations with the learned potential PET-MAD and D3(BJ) (100 atoms): 44 s on 8 vCPUs (Intel Xeon).", "search for the step's paths with the learned potential PET-MAD and D3(BJ) (100 atoms): 2,298 s on 16 vCPUs (AMD EPYC).", "r²SCAN+rVV10 relaxation in our DFT code, with the learned potential PET-MAD choosing the steps, 5 runs (100 atoms): 53 to 296 s each on 16 vCPUs (AMD EPYC, Intel Xeon).", "r²SCAN+rVV10 single point in our DFT code, with a search for lower electronic states, 8 runs (100 atoms): 101 to 611 s each on 16 vCPUs (AMD EPYC, Intel Xeon).", "r²SCAN+rVV10 search for saddles and their ends in our DFT code, with the learned potential PET-MAD choosing the steps (100 atoms): 2,219 s on 16 vCPUs (Intel Xeon).", "rev-vdW-DF2 single point in our DFT code, with a search for lower electronic states, 2 runs (100 atoms): 145 to 185 s each on 16 vCPUs (AMD EPYC, Intel Xeon 6975P-C).", "RPBE single point in our DFT code, with a search for lower electronic states, 2 runs (100 atoms): 109 to 154 s each on 16 vCPUs (AMD EPYC, Intel Xeon).", "HSE06-D3(BJ) single point in our DFT code, with a search for lower electronic states, 2 runs (100 atoms): 22 to 29 s each on one H100.", "rev-vdW-DF2 single points on 2 structures in our DFT code, with a search for lower electronic states (100 atoms): 228 s on 16 vCPUs (AMD EPYC).", "RPBE single points on 2 structures in our DFT code, with a search for lower electronic states (100 atoms): 162 s on 16 vCPUs (AMD EPYC).", "HSE06-D3(BJ) single points on 2 structures in our DFT code, with a search for lower electronic states (100 atoms): 42 s on one H100.", "r²SCAN+rVV10 force constants by finite differences in our DFT code, 3 runs (100 atoms): 913 to 1,640 s each on 16 vCPUs (AMD EPYC, Intel Xeon).", "search for the lowest product with the learned potential PET-MAD and D3(BJ) (100 atoms): 204 s on 16 vCPUs (Intel Xeon)."]}